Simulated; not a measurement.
{"formula": "MgSiO3", "space_group": "C2/c", "property": "point defect", "of": {"defect": "interstitial H"}, "method": {"name": "HSE06 supercell at one k-point, with the atoms held where r²SCAN left them after a search in PBEsol, and corrected for its size", "program": "VASP 6.6.1, with our DFT code for the band gap and the permittivities, and pydefect 0.10.1 for the correction", "known_error": "Hydrogen's levels were 0.09 eV from measured ones on average in eight semiconductors, though in wide gaps it came out deep where a shallow state is also seen."}, "notes": ["Charges from +1 to −1 were calculated, in a supercell of 80 atoms whose images lie 9.6 Å apart. There, at one mean-value k-point, away from Γ, VASP relaxed eleven defect structures with PBEsol, and then, with r²SCAN, the best at each charge that the defect held. A relaxation stops, often at its first step in the second functional, once it is predicted to gain under 4 meV more in the first or 8 meV in the second, and that gain is counted. One that runs out of steps may have up to 50 meV left. The size correction (after Kumagai and Oba) uses a static permittivity of 6.1 to 8.3 by axis.", "Only its likeliest places were calculated, so a lower one may have been missed. Only the nearest neighbours are listed, so longer bonds may be left out.", "The remaining notes are on the crystal's structure and ground state.", "A real form can lie above another if it is made at high pressure or temperature. DFT can also misrank two forms, as r²SCAN puts rutile above anatase, and hcp Co above bcc.", "The gap in r²SCAN is typically 20 to 30% too narrow, by our tests."], "caution": "Some of these results are doubtful; see the notes after them.", "values": {"host_band_gap_eV": 6.64, "stable_charges": null, "transition_levels": [{"charges": "+1/-1", "above_valence_band_eV": null, "below_conduction_band_eV": null}]}, "structure": {"cell": {"a": 9.39, "b": 8.818, "c": 4.993, "beta": 102.45}, "sites": [["Mg", "4e", 0, 0.0958, 0.25], ["Mg", "4e", 0, 0.7286, 0.25], ["Si", "8f", 0.2017, 0.4095, 0.2853], ["O", "8f", 0.1211, 0.2656, 0.1322], ["O", "8f", 0.1218, 0.0916, 0.6408], ["O", "8f", 0.1469, 0.4419, 0.5785]], "relaxed_in": "r²SCAN", "starting_structure": "a calculated one from the Materials Project"}, "ground_state": {"method": "r²SCAN", "program": "our DFT code", "energy_above_hull_meV_per_atom": 9, "magnetic_order": "none"}, "notes_on_the_results": {"notes": ["VASP then ran HSE06 on two of the defect's structures and on the perfect cell, with the atoms held. Those are the states that were stable in r²SCAN or might become so, and the hybrid hasn't tested any other charge. The valence-band top is the perfect cell's highest level, moved by r²SCAN's step from its k-point to the true top, and the gap of 6.6 eV is HSE06's by our DFT code.", "As the Fermi level rises through the gap, the defect's charge seems to go from +1 to −1. (+1/−1) isn't settled: at a charge of 0, the search for a trapped electron found only one that has at most a quarter of its orbital on any one atom, and whose depth this method can't give. Such a carrier can still be a small polaron that one atom shares with its neighbours. By r²SCAN or r²SCAN+rVV10, with the self-interaction taken out, most that we examined had over two thirds of their orbital on seven atoms. Whatever that state's energy, the charges +1 and −1 cross 4.57 eV above the valence-band top and 2.07 eV below the conduction-band bottom, so the donor level is at least that deep. The charge of −1 may not be stable at all, since the state at a charge of 0 may lie lower.", "Counting from the valence-band top, the study from r²SCAN's energies, in the same gap, has (+1/−1) unsettled at 4.52 eV.", "At a charge of +1, it has 1 O at 1.07 Å. At a charge of −1, it has 2 Si at 1.57 Å.", "HSE06 often makes so wide a gap too narrow, by a few tenths of an eV or, in the widest, by over 2 eV, so levels may lie further from one edge or both than is given, and one just inside the true gap may be missed.", "The remaining notes are on the crystal's structure and ground state.", "The crystal lies 9 meV per atom above another structure of this formula, a measured one (COD 1548551) in space group P2_1/c."]}, "run_times": {"this_property": ["Our DFT code, r²SCAN single point (20 atoms, 48 k-points): 9 s on 4 vCPUs (AMD EPYC).", "Our DFT code, HSE06 single point with band energies (20 atoms, 36 k-points, bands at 1 k-point): 38 s on 16 vCPUs (AMD EPYC).", "Our DFT code, r²SCAN single point with band energies (20 atoms, 90 k-points, bands at 4 k-points): 12 s on 4 vCPUs (AMD EPYC).", "Our DFT code, r²SCAN DFPT Γ-point phonons, permittivity and Born charges with their ground state (20 atoms, 48 k-points, further k-points of its own for the field's response): 43 s on 16 vCPUs (AMD EPYC).", "pydefect, finite-size charge corrections, 17 runs: 2 to 4 s each on 4 vCPUs (AMD EPYC), summing to 51 s.", "Its runs, timed or not, include those on the perfect crystal, and the semilocal search for the defect's structures."]}}